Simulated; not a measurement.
{"formula": "Cu2MnAl", "space_group": "Fm-3m", "property": "relaxed structure and ground state", "method": {"name": "rVV10", "program": "VASP 6.6.1", "in_general": "The crystal is relaxed with density functional theory in VASP, a plane-wave PAW code, using rVV10, a nonlocal van der Waals functional, with spin. DFT starts from a learned potential's guess (PET-MAD or PET-OMat) where that lies near the starting structure, and from the starting structure too where the guess goes far. A few collinear magnetic orders are tried wherever a moment survives, and the relaxation keeps the starting symmetry unless such an order lowers it. All this is at 0 K, for perfectly ordered crystals, without zero-point energy, spin–orbit coupling or a Hubbard U. VASP gives the energies, forces and stresses, and our own optimiser moves the atoms and the cell, with the stress corrected for the finite cutoff.", "caveats": ["This functional's exchange is a GGA's, which makes a magnetic insulator's gap far too narrow, or closes it. In our test rev-vdW-DF2 gave NiCl₂ 1.0 eV, where HSE06 gave 4.2."]}, "notes": ["This functional's exchange is a GGA's, which makes a magnetic insulator's gap far too narrow, or closes it. In our test rev-vdW-DF2 gave NiCl₂ 1.0 eV, where HSE06 gave 4.2."], "structure": {"cell": {"a": 5.942}, "sites": [["Cu", "8c", 0.25, 0.25, 0.25], ["Mn", "4a", 0, 0, 0], ["Al", "4b", 0.5, 0.5, 0.5]], "relaxed_in": "rVV10", "starting_structure": "a measured one from the Crystallography Open Database", "before_relaxation": {"space_group": "Fm-3m", "cell": {"a": 5.95}, "sites": [["Cu", "8c", 0.25, 0.25, 0.25], ["Mn", "4a", 0, 0, 0], ["Al", "4b", 0.5, 0.5, 0.5]]}}, "values": {"volume_Å3_per_atom": 13.11, "density_g_per_cm3": 6.62, "formation_energy_eV_per_atom": -0.101, "band_gap_eV": 0.0, "magnetic_order": "ferromagnetic", "net_spin_moment_μB_per_formula_unit": 3.43, "largest_atomic_spin_moment_μB": 3.29}, "measured": ["Measured at an unlisted temperature: a = 5.950 Å (Wyckoff, The Structure of Crystals, second edition, 1931; COD 5910083). Cells that old were often given in kX units, and so may be 0.2% too short. The relaxed volume is 0.4% smaller."], "notes_on_the_results": {"notes": ["Relaxed Cu₂MnAl: space group Fm-3m, 4 atoms in the primitive cell, 13.11 Å³ per atom, 6.62 g/cm³", "Neighbours: Cu has 4 Al at 2.57 Å, 4 Mn at 2.57 Å and 6 Cu at 2.97 Å. Mn has 8 Cu at 2.57 Å and 6 Al at 2.97 Å. Al has 8 Cu at 2.57 Å and 6 Mn at 2.97 Å.", "Formation energy: −0.101 eV per atom, from fcc Cu (space group Fm-3m), antiferromagnetic γ-Mn (space group I4/mmm, not its usual form) and fcc Al (space group Fm-3m).", "Magnetism: ferromagnetic, with a net moment of 3.43 μB per formula unit (μ₀M = 0.762 T). The moments within atomic spheres, whose radii are about 0.4 of each atom's shortest bond and so grow with it, are Cu 0.05, Mn 3.29, Al −0.05 μB.", "This is the lowest state found from five collinear starts. On the structure relaxed from parallel spins, rougher runs with fewer k-points give the states these energies in meV per Mn, by the share of Mn–Mn pairs that are opposed: parallel, 0; 1/3 at 4.20 Å and 1/3 at 5.94 Å, +59; 2/3 at 4.20 Å and none at 5.94 Å, +132; half at 4.20 Å and all at 5.94 Å, +189. With each relaxed and with the full k-points, the best other state of short period lies 102 meV per Mn higher. An order that turns over less often, as with two layers up and two down, or unevenly, as with one spin in four, lies closer to parallel spins, at +59 meV per Mn in the rougher runs, but isn't counted as the best other state. The list leaves out further states, from +210 up.", "Band gap (rVV10): none, so it is a metal. The density of states at the Fermi level, averaged over about 0.1 eV, is 0.35 per eV per atom. Its spin polarisation is 2%, in favour of the majority spin."]}, "run_times": {"this_calculation": ["VASP, rVV10 single point, 6 runs (spin-polarised): from 18 s (4 atoms, 5×5×5 k-mesh, light settings) to 3.5 min (8 atoms, 567 k-points) on 16 vCPUs, summing to 7.0 min.", "VASP, rVV10 single point, 2 runs (16 atoms, 128 k-points, spin-polarised, light settings): 98 s to 2.1 min each on 32 vCPUs (AMD EPYC).", "The learned potential PET-OMat, finite-difference Hessian to precondition DFT's relaxation, 4 runs: from 9 s to 11 s (both of those: 4 atoms) on 4 vCPUs (Intel Xeon), summing to 38 s.", "VASP, rVV10 relaxation, 4 runs (spin-polarised): from 78 s (4 atoms, 7×7×7 k-mesh, 2 steps) to 5.7 min (8 atoms, 245 k-points, 5 steps) on 16 vCPUs, summing to 16 min.", "VASP, rVV10 single point with band energies (4 atoms, 13×13×13 k-mesh, bands at 83 k-points, spin-polarised): 75 s on 16 vCPUs (AMD EPYC).", "Together these used 8.4 vCPU-hours."]}}